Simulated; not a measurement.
{"formula": "CeCd2MnO6", "space_group": "P2_1/c", "property": "effective masses", "method": {"name": "r²SCAN+U without spin–orbit coupling or phonons, as the bare bands' conductivity masses, averaged over each edge's carriers at 300 K", "program": "The DFT code and BoltzTraP2 26.3.1", "known_error": "We have no test on magnets or on bands as narrow as its electrons', whose masses depend strongly on the functional and the U, and whose real carriers often hop as small polarons."}, "notes": ["A carrier's mass is the harmonic mean over directions.", "The distance to the next band is the least at one k-point, among the states within 0.1 eV of the edge.", "The moments are held in their order, which a real crystal may have lost at 300 K. Another order, even of nearly the same energy, can halve or double a heavy mass.", "These masses can depend strongly on the U, and with the same U two codes differed by a quarter in one of our tests. Real carriers in such a crystal may hop as small polarons, which are left out.", "Coordinates of k are in the reciprocal axes of the conventional cell.", "The remaining notes are on the crystal's structure and ground state.", "In our tests on oxides, the gap in r²SCAN with a U missed measured ones by 0.5 eV on average, and was about as often too wide as too narrow.", "r²SCAN+U can choose the wrong magnetic order, or give one to a crystal that really has none."], "caution": "Some of these results are doubtful; see the notes after them.", "structure": {"cell": {"a": 5.466, "b": 5.627, "c": 9.611, "beta": 124.18}, "sites": [["Ce", "2a", 0, 0, 0], ["Cd", "4e", 0.2581, 0.0446, 0.7472], ["Mn", "2d", 0.5, 0, 0.5], ["O", "4e", 0.1625, 0.059, 0.2739], ["O", "4e", 0.2659, 0.6777, 0.052], ["O", "4e", 0.3984, 0.2172, 0.0682]], "relaxed_in": "r²SCAN+U (U = 1 eV on Ce and 1.7 eV on Mn)", "starting_structure": "a calculated one from the Alexandria database"}, "values": {"electron_mass_mₑ": 12, "electron_masses_by_direction_mₑ": {"along b": 7.9, "along a": 10, "normal to the ab plane": 29}, "electron_density_of_states_mass_mₑ": 11, "effective_density_of_conduction_states_at_300_K_per_cm3": 9.5e+20, "conduction_bottom_at": "zone-boundary point k = (0.5, 0, 0)", "distance_to_the_next_conduction_band_of_its_spin_eV": 0.0, "hole_mass_mₑ": 2.3, "hole_masses_by_direction_mₑ": {"along b": 1.6, "normal to the ab plane": 2.7, "along a": 3.6}, "hole_density_of_states_mass_mₑ": 2.5, "effective_density_of_valence_states_at_300_K_per_cm3": 1e+20, "valence_top_at": "zone-boundary point k = (0.5, 0, 0)", "distance_to_the_next_valence_band_of_its_spin_eV": 0.08}, "ground_state": {"method": "r²SCAN+U", "program": "dft", "energy_above_hull_meV_per_atom": 108, "magnetic_order": "antiferromagnetic"}, "notes_on_the_results": {"notes": ["The conduction band may be cerium's 4f, which r²SCAN misplaces."]}, "run_times": {"this_property": ["r²SCAN+U single point with band energies, 5 runs (20 atoms, 150 k-points, spin-polarised): from 95 s (bands at 110 k-points) to 3.9 min (bands at 320 k-points) on 16 vCPUs (Intel Xeon), summing to 15 min.", "BoltzTraP2, band interpolation and Boltzmann transport (20 atoms, 34 bands, 627 irreducible k-points): 22 s on 4 vCPUs (AMD EPYC).", "Together these used 4.0 vCPU-hours."]}}